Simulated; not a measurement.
{"formula": "LaTiSbO6", "space_group": "P-31c", "property": "infrared spectrum", "method": {"name": "r²SCAN, from the harmonic vibrations at Γ and the Born charges", "program": "dft", "known_error": "In our tests of r²SCAN on 200 measured infrared and Raman lines of 41 crystals, half of the frequencies were within 1.6% and nine in ten within 7%, soft ones worst, but no intensity was compared with a measurement."}, "notes": ["By symmetry, the optical modes are 3A1g + 8Eg, seen in Raman spectra alone; 5A2u + 9Eu, seen in infrared spectra alone; and 4A1u + 5A2g, seen in neither.", "Only a few kinds of bond are examined in naming a mode's motion, so it may also stretch others.", "The lines are at their harmonic, transverse frequencies. Stability away from Γ wasn't calculated. Intensities are areas, averaged over directions and for a mole of the formula as it's written. A relative one has the largest as 100, and is null where symmetry forbids the line. Brackets give the direction of the field that is absorbed. Only the main shares of the kinetic energy are given.", "The values leave out spin–orbit coupling.", "The remaining notes are on the crystal's structure and ground state.", "In a wide-gap oxide of Ti, V, Nb, Ta, Mo or W, the gap in r²SCAN is typically 0 to 15% below the measured edge of absorption, by our tests."], "caution": "Some of these results are doubtful; see the notes after them.", "values": {"infrared_active_lines": 14, "strongest_line_cm-1": 404, "its_intensity_km_per_mol": 2456, "total_intensity_km_per_mol": 9782, "highest_polar_longitudinal_frequency_cm-1": 714, "lines": [{"frequency_cm-1": 88, "symmetry": "Eg", "relative_intensity": null, "raman_active": true, "kinetic_energy": "Sb 48%, O 35%, Ti 17%"}, {"frequency_cm-1": 91, "symmetry": "Eu (⊥ c)", "relative_intensity": 0, "raman_active": false, "kinetic_energy": "La 98%"}, {"frequency_cm-1": 110, "symmetry": "A2u (∥ c)", "relative_intensity": 13, "raman_active": false, "kinetic_energy": "La 44%, Sb 32%, O 17%"}, {"frequency_cm-1": 121, "symmetry": "Eu (⊥ c)", "relative_intensity": 21, "raman_active": false, "kinetic_energy": "La 65%, O 16%"}, {"frequency_cm-1": 124, "symmetry": "A2g", "relative_intensity": null, "raman_active": false, "kinetic_energy": "Sb 76%, O 24%"}, {"frequency_cm-1": 145, "symmetry": "A2g", "relative_intensity": null, "raman_active": false, "kinetic_energy": "Ti 68%, O 25%"}, {"frequency_cm-1": 148, "symmetry": "A2u (∥ c)", "relative_intensity": 0, "raman_active": false, "kinetic_energy": "Ti 43%, O 31%, Sb 16%"}, {"frequency_cm-1": 180, "symmetry": "A1u", "relative_intensity": null, "raman_active": false, "kinetic_energy": "La 97%"}, {"frequency_cm-1": 186, "symmetry": "Eu (⊥ c)", "relative_intensity": 2, "raman_active": false, "kinetic_energy": "O 98%"}, {"frequency_cm-1": 221, "symmetry": "Eg", "relative_intensity": null, "raman_active": true, "kinetic_energy": "O 96%"}, {"frequency_cm-1": 265, "symmetry": "A2u (∥ c)", "relative_intensity": 9, "raman_active": false, "kinetic_energy": "O 74%"}, {"frequency_cm-1": 290, "symmetry": "A1u", "relative_intensity": null, "raman_active": false, "kinetic_energy": "O 99%"}, {"frequency_cm-1": 292, "symmetry": "Eu (⊥ c)", "relative_intensity": 86, "raman_active": false, "kinetic_energy": "O 75%, Sb 16%"}, {"frequency_cm-1": 302, "symmetry": "A2g", "relative_intensity": null, "raman_active": false, "kinetic_energy": "O 82%"}, {"frequency_cm-1": 305, "symmetry": "Eg", "relative_intensity": null, "raman_active": true, "kinetic_energy": "O 76%"}, {"frequency_cm-1": 325, "symmetry": "A1g", "relative_intensity": null, "raman_active": true, "kinetic_energy": "O 100%"}, {"frequency_cm-1": 352, "symmetry": "Eu (⊥ c)", "relative_intensity": 20, "raman_active": false, "kinetic_energy": "Ti 65%, Sb 21%"}, {"frequency_cm-1": 353, "symmetry": "Eg", "relative_intensity": null, "raman_active": true, "kinetic_energy": "Ti 60%, Sb 24%, O 16%"}, {"frequency_cm-1": 404, "symmetry": "Eu (⊥ c)", "relative_intensity": 100, "raman_active": false, "kinetic_energy": "O 90%", "motion": "stretches Ti–O"}, {"frequency_cm-1": 427, "symmetry": "Eg", "relative_intensity": null, "raman_active": true, "kinetic_energy": "O 94%", "motion": "stretches Ti–O"}, {"frequency_cm-1": 467, "symmetry": "Eu (⊥ c)", "relative_intensity": 41, "raman_active": false, "kinetic_energy": "O 94%", "motion": "stretches Ti–O"}, {"frequency_cm-1": 477, "symmetry": "Eg", "relative_intensity": null, "raman_active": true, "kinetic_energy": "O 95%", "motion": "stretches Ti–O"}, {"frequency_cm-1": 490, "symmetry": "A2u (∥ c)", "relative_intensity": 57, "raman_active": false, "kinetic_energy": "O 65%, Ti 23%", "motion": "stretches Ti–O"}, {"frequency_cm-1": 507, "symmetry": "Eu (⊥ c)", "relative_intensity": 18, "raman_active": false, "kinetic_energy": "O 96%", "motion": "stretches Sb–O"}, {"frequency_cm-1": 523, "symmetry": "Eg", "relative_intensity": null, "raman_active": true, "kinetic_energy": "O 94%", "motion": "stretches Sb–O"}, {"frequency_cm-1": 544, "symmetry": "A2g", "relative_intensity": null, "raman_active": false, "kinetic_energy": "O 95%", "motion": "stretches Ti–O and Sb–O"}, {"frequency_cm-1": 574, "symmetry": "A2u (∥ c)", "relative_intensity": 19, "raman_active": false, "kinetic_energy": "O 88%", "motion": "stretches Sb–O"}, {"frequency_cm-1": 623, "symmetry": "Eu (⊥ c)", "relative_intensity": 10, "raman_active": false, "kinetic_energy": "O 94%", "motion": "stretches Sb–O"}, {"frequency_cm-1": 634, "symmetry": "Eg", "relative_intensity": null, "raman_active": true, "kinetic_energy": "O 94%", "motion": "stretches Sb–O"}, {"frequency_cm-1": 655, "symmetry": "A1g", "relative_intensity": null, "raman_active": true, "kinetic_energy": "O 100%", "motion": "stretches Ti–O"}, {"frequency_cm-1": 658, "symmetry": "A1u", "relative_intensity": null, "raman_active": false, "kinetic_energy": "O 100%", "motion": "stretches Ti–O"}, {"frequency_cm-1": 678, "symmetry": "A1u", "relative_intensity": null, "raman_active": false, "kinetic_energy": "O 98%", "motion": "stretches Sb–O"}, {"frequency_cm-1": 680, "symmetry": "A1g", "relative_intensity": null, "raman_active": true, "kinetic_energy": "O 100%", "motion": "stretches Sb–O"}, {"frequency_cm-1": 710, "symmetry": "A2g", "relative_intensity": null, "raman_active": false, "kinetic_energy": "O 75%", "motion": "stretches Sb–O and Ti–O"}]}, "structure": {"cell": {"a": 5.226, "c": 10.372}, "sites": [["La", "2b", 0, 0, 0], ["Ti", "2c", "1/3", "2/3", 0.25], ["Sb", "2d", "2/3", "1/3", 0.25], ["O", "12i", 0.002, 0.3754, 0.1445]], "relaxed_in": "r²SCAN", "starting_structure": "a calculated one from the Alexandria database"}, "ground_state": {"method": "r²SCAN", "program": "dft", "energy_above_hull_meV_per_atom": 8, "magnetic_order": "none"}, "notes_on_the_results": {"notes": ["The second strongest line, at 292 cm⁻¹, is 86% as strong as the strongest, so a small error could make them change places.", "The Born charges, as means over directions and each element's atoms, are 4.58 for La, 5.12 for Ti, 4.61 for Sb and −2.38 for O. A line's dipole needn't follow from the mean Born charges, since their principal values run from 3.84 to 5.76 for Ti, from 3.10 to 5.37 for Sb and from −3.41 to −1.20 for O.", "The remaining notes are on the crystal's structure and ground state.", "The crystal lies 8 meV per atom above another structure of this formula, one built by analogy with a form of LaTiTaO₆, in space group Pna2_1."]}, "run_times": {"this_property": ["r²SCAN DFPT Γ-point phonons, permittivity and Born charges with their ground state (18 atoms, 48 k-points, further k-points of its own for the field's response): 91 s on 16 vCPUs (Intel Xeon)."]}}